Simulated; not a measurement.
{"compound": "Ca(dme)(C5H5)2", "formula": "C14H20CaO2", "g_per_mol": 260.4, "ligands_with_charges_guessed_from_their_bond_lengths": {"dme": "COCCOC, bound by 2 O", "C5H5": "c1cc[cH-]c1, bound by 5 C"}, "crystal": "The start is a measured structure (at 183 K, Gärtner et al., 2007, doi:10.1021/om061021q; COD 4072775). As it's used here, it's in Fdd2 and is made of molecules, with 2 C14H20CaO2 in a primitive cell.", "method": "Plane-wave PAW DFT in VASP 6.6.1, at 520 eV, without spin–orbit coupling. rev-vdW-DF2 relaxed the crystal, with its cell and in its starting symmetry unless a mode at Γ proved clearly unstable, and the free molecule. r²SCAN-D4, r²SCAN+rVV10 and, in all but the dearest crystals, PBE0-D4 are single points on those structures. The compound is taken to stay this crystal and to evaporate whole: melting, other crystal forms, the loss of a ligand and decomposition weren't calculated, so a value doesn't show that it can be sublimed. Each molecule is in a cube that keeps it over 9 Å from its images, with a dipole correction. The crystal's k-mesh is 2×2×2 for its energies, in a primitive cell of 8.1×8.1×11.9 Å. PBE0's exact exchange is cut off at 7 Å in both phases. No larger or smaller molecule was tried in the vapour. Every method shares rev-vdW-DF2's harmonic vibrations. The crystal has no thermal expansion or disorder, which overstates the entropy of sublimation and the pressure. The gas is ideal, with one conformer and any mirror image. Above its melting point the real pressure is the liquid's, which is lower. The vibrations come from finite differences, of 0.007 Å in the gas and 0.007 Å in the crystal, in a cell of 222 atoms at one k-point, with Phonopy and no dipole–dipole correction. Imaginary modes count as real, and none as under 8 cm⁻¹. By our own approximation, each group that can turn has a weak further spring, so that its entropy tends to a free rotor's and doesn't grow without limit.", "known_errors": ["In a check against measurements, rev-vdW-DF2 met our marks for enthalpies and temperatures, but missed our mark for changes between like compounds. They're mostly halides, carbonyls, cyclopentadienyls and β-diketonates, with no amide or alkoxide. Some vibrations, single points and gases' shapes were redone after its first scores.", "On 69 measured crystals the enthalpy's mean error was 13% in rev-vdW-DF2, 13% in r²SCAN-D4, 19% in r²SCAN+rVV10 and 11% in PBE0-D4, with biases of +8%, +3%, +17% and +3%. Part of that is the measurements', as two of one compound differ by 13% on average, in the 39 that have several. In rev-vdW-DF2 the change between 92 like pairs was off by 14 kJ/mol (81% of its mean size), with the right sign in 40 of the 53 changes of 10 kJ/mol or more.", "On 29, the kelvins at which a measured pressure is reached were off by 8%, 12%, 8% and 12%, in that order of methods, and the pressures by a mean 1.0, 1.6, 1.0 and 1.7 powers of ten. For the 16 metal-organics, hypothetical packings included, log10 of the calculated pressure over the measured one averaged +1.2, +1.9, +0.1 and +2.4, and 9 M(acac)3's entropies of sublimation were 12 to 20% too high, which r²SCAN+rVV10's high enthalpies offset.", "Hypothetical packings were off by 24% in 25 enthalpies and 15% in 6 temperatures, in rev-vdW-DF2. The worst temperature, ZrBr4's, was off by -44%.", "A second DFT program, our DFT code, repeated 44 early crystals' static energies on the same structures. It differed by a mean 1.5% in r²SCAN+rVV10, but was always lower in rev-vdW-DF2: by 4 to 7% for compounds with carbon, and by up to 18% for halides.", "In small crystals, 680 eV (six tested) or finer grids (five) moved the static energies by 0.6% at most. Another 3 Å on the least vacuum and the mesh's least repeat (eleven) moved them by up to 0.3%, or 2% in SbI3. A larger cell for the vibrations moved six crystals' entropies by up to 1.6%, and their lowest optical modes by up to 7%, but in 39 whose first cell had forces of over 0.04 eV/Å it moved the entropy by up to 6%, and in 17 of those a low mode by 10 to 58%. ", "For a random 30 early molecules of over 35 atoms, a longer search of the gas's shapes, from another seed, gained at most 0.6 kJ/mol (0.3% of the static energy). "], "spin": {"net_unpaired_electrons": "0", "about": "No other spin of the crystal's own molecule was calculated."}, "sublimation": [{"change": "Ca(dme)(C5H5)2, crystal → Ca(dme)(C5H5)2, gas", "static_energy_kJ_per_mol": {"rev-vdW-DF2": 137.5, "r²SCAN-D4": 125.2, "r²SCAN+rVV10": 143.4, "PBE0-D4": 119.9, "range": "23.5 kJ/mol, 18% of their mean size"}, "enthalpy_at_298_K_kJ_per_mol": {"rev-vdW-DF2": 131.3, "r²SCAN-D4": 119.0, "r²SCAN+rVV10": 137.2, "PBE0-D4": 113.7, "range": "23.5 kJ/mol, 19% of their mean size"}, "entropy_at_298_K_and_1_bar_J_per_mol_K": 225, "zero_point_change_kJ_per_mol": -5.2}], "vapour_pressure_over_the_crystal": {"°C": [25, 150, 200, 250], "log10_Pa": {"r²SCAN-D4": [-4.1, 2.0, 4.8], "r²SCAN+rVV10": [-7.3, -0.2, 1.5, 2.9], "PBE0-D4": [-3.2, 2.7, 4.1, 5.3]}, "K_at_which_it_is_133_Pa_(1_Torr)": {"rev-vdW-DF2": 472, "r²SCAN-D4": 427, "r²SCAN+rVV10": 493, "PBE0-D4": 407, "range": "86 K, 19% of their mean size"}}, "parts_of_the_first_static_energy_kJ_per_mol": {"parting_the_rigid_molecules_in_rev-vdW-DF2": 146.4, "their_relaxing_in_the_gas_in_rev-vdW-DF2": -8.9, "the_D4_term_of_r²SCAN-D4": 60.0, "the_D4_term_of_PBE0-D4": 98.8}, "in_rev-vdW-DF2": {"mean_bonds_Å": {"measured": {"Ca–O": 2.418, "Ca–C": 2.666}, "relaxed_crystal": {"Ca–O": 2.435, "Ca–C": 2.68}, "gas": {"Ca–O": 2.479, "Ca–C": 2.664}}, "crystal": {"density_g_per_cm3": 1.283, "short_contacts_between_molecules_Å": {"C···H": 2.59, "H···H": 2.23, "C···C": 3.6}, "lowest_optical_modes_at_Γ_cm-1": "8i 11 38 47 48 50 55 55 64 65 66 66", "space_group": "Fdd2", "hall_symbol": "F 2 -2d", "cell_Å_and_degrees": [13.475, 22.044, 9.079, 90.0, 90.0, 90.0], "fractional_sites": "Ca 0.2500 0.7500 0.1376; O 0.7862 0.6913 0.4169; C 0.8579 0.6427 0.4163; C 0.7923 0.7276 0.2852; C 0.1316 0.6703 0.2755; C 0.1297 0.7237 0.3630; C 0.0829 0.6836 0.1404; C 0.0801 0.7698 0.2823; C 0.0510 0.7448 0.1446; H 0.8372 0.6089 0.3324; H 0.9330 0.6604 0.3921; H 0.3567 0.6219 0.0264; H 0.7865 0.6979 0.1870; H 0.8655 0.7505 0.2820; H 0.1642 0.6270 0.3072; H 0.1617 0.7288 0.4725; H 0.0726 0.6522 0.0490; H 0.0660 0.8160 0.3203; H 0.0108 0.7679 0.0569"}, "gas": {"Ca(dme)(C5H5)2": {"search": "The learned potential OrbMol-v2 relaxed 16 shaken starts, with any groups turned, and no other isomer tried. DFT relaxed the shape that it has in the crystal's start, and the potential's lowest. They ended within 0.3 kJ/mol. One ring was then turned halfway to its next atom and it was relaxed again, which gained under 0.3 kJ/mol, if anything.", "ligand_atoms_at_bonding_distance": "Ca has 10 C and 2 O", "dipole_D": 7.57, "symmetry_within_0.3_Å": {"symmetry_number": 2, "is_chiral": true}, "lowest_modes_cm-1": "25 28 52 54 69 78 88 134 137 148 151 166", "structure_Å": "Ca -0.111 0.316 -0.239; O -0.869 -1.408 1.373; O 1.755 -1.120 0.539; C -2.039 -1.179 2.170; C 2.909 -1.306 -0.290; C 0.202 -1.997 2.119; C 1.315 -2.335 1.157; C -0.228 -1.499 -2.211; C -1.573 -1.155 -1.923; C 0.407 -0.357 -2.769; C -1.770 0.199 -2.300; C -0.547 0.690 -2.826; C 1.221 2.159 1.164; C 0.713 2.821 0.016; C 0.123 1.798 1.985; C -0.701 2.873 0.130; C -1.066 2.239 1.345; H -2.416 -2.135 2.571; H -1.819 -0.484 2.998; H -2.793 -0.734 1.508; H 3.753 -1.681 0.315; H 2.693 -2.012 -1.110; H 3.163 -0.324 -0.708; H -0.148 -2.921 2.615; H 0.555 -1.286 2.891; H 2.152 -2.799 1.712; H 0.961 -3.042 0.383; H 0.223 -2.483 -2.072; H -2.327 -1.822 -1.505; H 1.434 -0.304 -3.130; H -2.702 0.758 -2.222; H -0.374 1.694 -3.210; H 2.273 1.977 1.388; H 1.303 3.236 -0.800; H 0.187 1.311 2.959; H -1.384 3.325 -0.587; H -2.080 2.147 1.736"}}}, "run_times": ["r²SCAN single point on a molecule, to choose its spin, in VASP (37 atoms): 61 s on 16 vCPUs (Intel Xeon).", "rev-vdW-DF2 relaxation of a crystal and its cell in VASP (74 atoms): 921 s on 16 vCPUs (AMD EPYC).", "rev-vdW-DF2 force constants of a crystal by finite differences in VASP, 3 runs (222 atoms): 1,997 to 2,680 s each on 32 vCPUs (AMD EPYC, Intel Xeon).", "phonons and free energies from the force constants, in Phonopy (74 atoms): 3 s on 4 vCPUs (AMD EPYC).", "single points on a crystal, up to r²SCAN+rVV10, in VASP (74 atoms): 187 s on 16 vCPUs (Intel Xeon).", "single points on a crystal, up to PBE0, in VASP (74 atoms): 1,810 s on 16 vCPUs (AMD EPYC).", "rev-vdW-DF2 single point on a molecule in its crystal's shape, in VASP (37 atoms): 74 s on 16 vCPUs (AMD EPYC).", "a search of a molecule's shapes, with the learned potential OrbMol-v2 (37 atoms): 110 s on 8 vCPUs (AMD EPYC).", "rev-vdW-DF2 relaxation of a molecule in VASP, 3 runs (37 atoms): 490 to 922 s each on 16 vCPUs (AMD EPYC, Intel Xeon).", "rev-vdW-DF2 force constants of a molecule by finite differences in VASP, 3 runs (37 atoms): 1,443 to 1,776 s each on 16 vCPUs (AMD EPYC, Intel Xeon).", "single points on a molecule, up to r²SCAN+rVV10, in VASP (37 atoms): 348 s on 16 vCPUs (AMD EPYC).", "single points on a molecule, up to PBE0, in VASP (37 atoms): 213 s on 16 vCPUs (AMD EPYC)."]}